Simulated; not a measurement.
{"formula": "Rb2SeBr4", "space_group": "I4/mmm", "property": "refractive index and optical absorption", "method": {"name": "r²SCAN+rVV10 by independent particles, moved to HSE06's gap, without excitons, local fields, phonons or spin–orbit coupling", "program": "dft", "known_error": "In our tests on 54 crystals with direct gaps over 1.2 eV, it missed the refractive index measured below the gap by 3% on average, while Abbe numbers were about a quarter too high, and absorption near the edge was often only half the measured."}, "notes": ["Local fields, which are strong in a molecule or a molecular ion, would lower the index most along its bonds, and can halve the birefringence.", "The onsets share the error of HSE06's gap. In our tests on 150 semiconductors to which it gave 1 to 4 eV, HSE06 missed the measured gap by 0.3 eV on average, and was up to about 1 eV too narrow in ionic ones.", "Coordinates of k are in the reciprocal axes of the conventional cell.", "The remaining notes are on the crystal's structure and ground state.", "The gap of a halide in r²SCAN+rVV10 is typically 25 to 35% too narrow, by our tests."], "caution": "Some of these results are doubtful; see the notes after them.", "values": {"refractive_index_at_long_wavelengths": 1.97, "electronic_permittivity": 3.88, "refractive_index_at_589_nm": 2.08, "refractive_index_at_589_nm_by_polarisation": {"across c": 2.26, "along c": 1.64}, "birefringence_at_long_wavelengths": 0.499, "birefringence_at_589_nm": 0.62, "abbe_number": 11, "onset_of_direct_absorption_at_1_per_μm_eV": 3.96, "onset_above_band_gap_eV": 1.13, "onset_of_direct_absorption_at_10_per_μm_eV": 3.99, "direct_absorption_at_589_nm_per_μm": 0, "efficiency_of_an_ideal_solar_cell_0.5_μm_thick_by_direct_absorption_percent": 1.8}, "structure": {"cell": {"a": 7.575, "c": 8.922}, "sites": [["Rb", "4d", 0, 0.5, 0.25], ["Se", "2a", 0, 0, 0], ["Br", "8h", 0.2443, 0.2443, 0]], "relaxed_in": "r²SCAN+rVV10", "starting_structure": "a calculated one from the Alexandria database"}, "ground_state": {"method": "r²SCAN+rVV10", "program": "dft", "energy_above_hull_meV_per_atom": 39, "magnetic_order": "none"}, "notes_on_the_results": {"notes": ["Every transition is moved up by 0.82 eV, which makes the least direct gap 2.91 eV, as in HSE06. The band gap in HSE06 is 2.83 eV, and without phonons nothing is absorbed between the two.", "The transition across r²SCAN+rVV10's least direct gap, at a point near k = (0.52, 0, 0), is weak: its Kane energy 2|p|²/m is 0.02 eV, as a mean over polarisations (0.00 across c and 0.06 along c). The first transition at that point whose mean Kane energy is 1 eV or more lies 1.09 eV higher.", "Direct absorption that is under 1 per μm, but can still matter in a thick piece, begins at the least direct gap of 2.91 eV.", "Some polarisation reaches 1 per μm at 3.55 eV, but from 3.57 to 3.95 eV none does, and only at 4.84 eV do they all. By axis, it is first reached at 3.55 eV across c and 4.84 eV along c. In between, the strongest absorption falls back to 0.02 per μm, at 3.92 eV.", "Up to 10 eV, the mean ε₂, smoothed by 0.1 eV, has peaks of 8.5 at 4.3 eV, 8.8 at 4.9 eV and 3.9 at 9.7 eV.", "Sunlight (AM1.5G) offers 2.9 mA/cm² above the band gap of 2.83 eV, of which a film 500 nm thick on a mirror, with no reflection at its front, absorbs 0.8 by direct transitions. With only the radiative loss of a perfect absorber with that gap, a film's efficiency would be 1.8%.", "A weaker band lies below the main absorption, and the onset at 1 per μm may be either's."]}, "run_times": {"this_property": ["HSE06 single point with band energies (7 atoms, 45 k-points, bands at 5 k-points): 14 s on 16 vCPUs (Intel Xeon).", "r²SCAN+rVV10 single point with independent-particle optics (7 atoms, 4×4×4 k-mesh, 75 bands, k·p interpolation between the k-points): 39 s on 4 vCPUs (Intel Xeon).", "r²SCAN+rVV10 single point with independent-particle optics (7 atoms, 4×4×4 k-mesh, 1 k-point for the optics, 16 empty bands): 18 s on 4 vCPUs (Intel Xeon).", "Together these used 7.5 vCPU-minutes."]}}